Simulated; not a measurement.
{"formula": "InAl3Sb4", "space_group": "P-43m", "property": "surface energy and band edges", "of": {"face": "(1 1 1)", "terminations": ["3 Sb, with Sb at 0.12 Å beneath it as cut", "InAl3, with Sb at 0.81 Å beneath it as cut"]}, "method": {"name": "r²SCAN+rVV10 on a slab", "program": "dft"}, "notes": ["The cut breaks 4.4 Al–Sb (2.68 Å) and 1.5 In–Sb (2.79 Å) bonds per nm², for the two new faces together.", "The slab's two sides differ, so its energy and stress are their means, and any pair of numbers is in the order of the terminations.", "The slab is bare and stoichiometric. A learned potential (PET-OMat) chose its cut.", "The values leave out spin–orbit coupling.", "The remaining notes are on the crystal's structure and ground state.", "Without spin–orbit coupling, a narrow gap in r²SCAN+rVV10 of a compound of Sb, Te, Hg or Tl can be too wide as well as too narrow.", "With spin–orbit coupling a gap in r²SCAN+rVV10 is usually too narrow, so it needn't be nearer the real one than the gap without."], "caution": "Some of these results are doubtful; see the notes after them.", "values": {"mean_surface_energy_J_per_m2": null, "ionisation_energy_eV": null, "electron_affinity_eV": null}, "structure": {"cell": {"a": 6.245}, "sites": [["In", "1a", 0, 0, 0], ["Al", "3c", 0, 0.5, 0.5], ["Sb", "4e", 0.2582, 0.2582, 0.2582]], "relaxed_in": "r²SCAN+rVV10", "starting_structure": "an ordered model of a disordered alloy, made by putting other elements into a structure from the Materials Project or the Crystallography Open Database and relaxing it with the learned potential PET-OMat", "slab": {"atoms": 40, "thickness_A": 18.0, "surface_cell": {"a": 8.83, "b": 8.83, "gamma": 60.0}}}, "ground_state": {"method": "r²SCAN+rVV10", "program": "dft", "energy_above_hull_meV_per_atom": 6, "magnetic_order": "none"}, "notes_on_the_results": {"notes": ["As cut, the slab has an electric field inside, from a polar cut or from charge that passes between its sides, and it wasn't relaxed. Another termination of this face needn't have one. Such a field tilts a slab's levels, and makes its energy depend on its thickness. So its figures are unreliable, and none is given as a value."], "on_the_method": {"known_error": "None applies, since it gives no value."}}, "run_times": {"this_property": ["The learned potential PET-OMat, first guess at the structure, which DFT may not use (8 atoms): 9 s on 4 vCPUs (AMD EPYC).", "The learned potential PET-OMat, screening and relaxations of candidate slabs, 4 runs (at most 128 atoms): from 56 s (1 face) to 3.4 min (9 faces) on 16 vCPUs (Intel Xeon), summing to 6.6 min.", "r²SCAN+rVV10 single point, 24 runs: from 14 s (24 atoms, 25 k-points, cell with vacuum) to 4.1 min (80 atoms, 28 k-points, cell with vacuum) on 16 vCPUs (AMD EPYC), summing to 22 min.", "r²SCAN+rVV10 single point, 16 runs: from 6 s (8 atoms, 4×4×4 k-mesh) to 74 s (8 atoms, 882 k-points) on 4 vCPUs (AMD EPYC), summing to 5.9 min.", "r²SCAN+rVV10 relaxation in a fixed cell, 8 runs (cell with vacuum): from 16 s (16 atoms, 9 k-points, 8 steps) to 70 s (48 atoms, 8 k-points, 7 steps) on 16 vCPUs (AMD EPYC), summing to 5.4 min.", "r²SCAN+rVV10 single point with band energies, 4 runs (cell with vacuum): from 26 s (24 atoms, 25 k-points, bands at 13 k-points) to 2.0 min (48 atoms, 15 k-points, bands at 17 k-points) on 16 vCPUs (AMD EPYC), summing to 4.9 min.", "r²SCAN+rVV10 single point with band energies, 2 runs (8 atoms, bands at 1 k-point): 7 s (54 k-points) and 7 s (32 k-points) on 4 vCPUs (AMD EPYC).", "HSE06 single point (8 atoms, 54 k-points): 11 s on 16 vCPUs (AMD EPYC).", "HSE06 single point, 4 runs (cell with vacuum): from 2.5 min (16 atoms, 9 k-points) to 19 min (32 atoms, 6 k-points) on 16 vCPUs (AMD EPYC), summing to 39 min.", "Together these used 21 vCPU-hours.", "These runs were for 8 cuts of its faces together."]}}